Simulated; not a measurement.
{"formula": "Cs2TeBr6", "space_group": "Fm-3m", "property": "the band gap in LAK, TASK, mTASK or HLE17, semilocal stand-ins for a hybrid", "method": {"name": "a meta-GGA made for gaps, starting from the crystal as relaxed in r²SCAN+rVV10", "program": "VASP 6.6.1", "settings": {"functional": "TASK"}, "run_in": "TASK", "in_general": "Each meta-GGA is self-consistent on the ground state's structure and magnetic order, without spin–orbit coupling. In our tests against measured gaps, mean errors for s–p semiconductors and wide-gap insulators were: TASK +0.1 and −0.5 eV, mTASK +0.4 and +0.5, LAK −0.2 and −2.4, HLE17 −0.3 and −1.7, and r²SCAN −0.6 and −2.5. All were low for oxides with empty d shells, and TASK averaged −0.7 in oxides and fluorides. VASP gives the levels, and our own scripts find the band edges. Any check in GPAW calls Libxc through a wrapper of our own for LAK and HLE17, and makes some of its PAW files afresh."}, "values": {"band_gap_in_TASK_in_eV": 2.66, "excess_of_the_least_direct_gap_over_the_band_gap_in_TASK_in_eV": 0.25}, "structure": {"cell": {"a": 10.866}, "sites": [["Cs", "8c", 0.25, 0.25, 0.25], ["Te", "4a", 0, 0, 0], ["Br", "24e", 0.2499, 0, 0]], "relaxed_in": "r²SCAN+rVV10", "starting_structure": "a measured one from the Crystallography Open Database"}, "notes_on_the_results": {"notes": ["Band gap in TASK, by VASP, on the structure that r²SCAN+rVV10 gave: 2.66 eV, indirect, from W to L. The least direct gap is 2.90 eV, at L.", "Band gap in r²SCAN+rVV10 itself, by our DFT code in the ground state: 2.10 eV, indirect, from W to L."]}, "run_times": {"this_calculation": ["VASP, TASK ground state and band-edge search (9 atoms, 3×3×3 k-mesh): 2.2 min on 16 vCPUs (AMD EPYC)."]}}